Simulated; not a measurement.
{"material": "amorphous TiO₂", "defect": "La in place of Ti", "method": "These results are calculated by density functional theory, in the hybrid HSE06 unless a key names another functional. The film is modelled by 6 periodic cells, with no surface, which were chosen from 8 for a low energy and a wide gap. First the learned potential PET-MAD-S 1.6 quenched them from the melt at about 50 K/ps, with springs to keep hot anions from pairing. r²SCAN then aged each by keeping whichever of over 100 local disturbances lowered it, and r²SCAN+rVV10 relaxed it to zero stress. Plain r²SCAN then relaxed its atoms once more. Each site is a random Ti atom of a cell. The film only relaxes about the defect, and isn't melted or annealed with it, so an impurity that was there during growth may be bonded otherwise. Our plane-wave PAW DFT code relaxed each charge at fixed volume and spin, first in r²SCAN (500 eV) from distorted starts and from the neighbouring charges' structures, and then in HSE06 (450 eV) from the best of those, at Γ. Spin–orbit coupling and zero-point motion are left out. Charged cells have Kumagai and Oba's correction, and vertical levels that of Gake et al., both in our own code, with the film's dielectric constants from perturbation theory in r²SCAN, at Γ in one to three of its cells.", "known_error": "In our tests, mostly on vacancies, H and main-group guests in oxides and nitrides, a site's thermodynamic level in HSE06 moved by 0.05 eV in VASP at the same structures (root mean square), by 0.2 in a cell four times as large, and by 0.2 with 60% more starts, which moved a mean of six sites by 0.1. Most hardly moved, and a few by 1 eV or more. Those starts moved HSE06's vertical levels by 0.4 eV, and formation energies in both HSE06 and r²SCAN by 0.2, apart from two sites in Si₃N₄. Where we compared them, HSE06's gaps of such cells lay from about 1.5 eV under measured ones (SiO₂ and AlN) to about 1 over (Nb₂O₅), so whether a level near an edge is in a real film's gap isn't settled.", "check_against_measurements": "In HSE06, eleven vertical levels in amorphous oxides were 0.9 eV from measured absorption, photoemission and detrapping energies (root mean square), which misses our bar of 0.6, though an absorption also has the attraction that these leave out. The error in a change was 1.2 eV, against 2.1 for predicting none. HSE06's thermodynamic levels in two silicate glasses failed against redox potentials in melts: under 80% of pairs were in order, and changes were worse than predicting none. A melt compensates each charge and these cells don't, and the errors follow the defect's charge, by about 1 eV for each unit.", "definitions": "A level is the Fermi level at which two relaxed charges are equal in energy, whatever barrier lies between them. A vertical level keeps the atoms of its first charge, and has no attraction between electron and hole. Each method's edges are its own highest filled and lowest empty levels of the same cell with nothing added. They can be tail states, and they and the film's own traps can lie on the miscoordinated atoms that a fast quench leaves. U is the level at which a charge gains an electron less that at which it loses one. It is given only at sites where every carrier is on or beside the defect, and the spin on the La changes in both steps with no bond between anions made or broken, so its mean needn't be the difference of the mean levels. A carrier counts as spread if under about half of it lies in a sphere of 15 atoms' volume. So small a cell can't hold a shallow, hydrogen-like state. A state with no unpaired electron is spin-restricted. Each method has its own state of each charge, which is the lowest that it found, except that one with a spread carrier has to be 0.7 eV lower to count, and one with a carrier trapped elsewhere 0.5 eV. Charges that weren't tried can be lower, as the film itself can trap further carriers. A bond is any contact within 0.45 Å of the covalent radii's sum that no third atom bridges at over 80°. Formation energies have the Fermi level at the method's own valence edge, and exchange atoms with double hcp La and ω-Ti. They leave out what the glass itself gained, where undoing the defect shows a gain. If the La held all the change, its formal valence would be the charge plus 4. An atom's spin or share is that in its Voronoi cell.", "charges_tried": ["0", "−1"], "site": "1 of 6", "place_angstrom": [5.06, 8.83, 0.93], "bonds_of_the_Ti_that_was_there_in_r2scan": "O at 1.77, O at 1.78, O at 1.97, O at 1.99, O at 2.04 Å", "the_host_cells_atoms_by_number_of_bonds_in_r2scan": {"O": {"2": 14, "3": 55, "4": 3}, "Ti": {"4": 1, "5": 11, "6": 22, "7": 2}}, "structure_before_relaxing_made_from_the_r2scan_host": {"lattice_angstrom": [[10.664, 0.099, 0.021], [0.099, 10.546, 0.112], [0.021, 0.118, 11.075]], "positions_angstrom": {"O1": [8.8, 3.4, 10.56], "O2": [9.72, 7.33, 10.16], "O3": [4.75, 6.49, 8.78], "O4": [3.1, 1.81, 10.62], "O5": [5.94, 9.86, 2.09], "O6": [5.13, 2.06, 8.07], "O7": [6.82, 10.5, 8.27], "O8": [3.29, 4.92, 2.75], "O9": [7.16, 10.32, 5.16], "O10": [10.29, 5.09, 1.02], "O11": [1.79, 2.48, 8.04], "O12": [2.86, 7.14, 7.31], "O13": [4.77, 0.85, 5.67], "O14": [10.26, 10.37, 5.11], "O15": [7.7, 7.9, 4.35], "O16": [4.46, 7.49, 2.28], "O17": [3.17, 9.18, 0.49], "O18": [6.52, 1.99, 11.0], "O19": [8.03, 10.03, 11.21], "O20": [10.56, 7.24, 7.83], "O21": [1.97, 7.42, 9.89], "O22": [2.68, 9.36, 2.98], "O23": [3.44, 0.05, 8.22], "O24": [3.84, 6.53, 4.94], "O25": [1.55, 10.35, 9.68], "O26": [4.18, 1.03, 3.21], "O27": [5.15, 9.0, 4.48], "O28": [8.65, 10.0, 3.05], "O29": [1.54, 6.83, 1.8], "O30": [9.84, 3.79, 7.91], "O31": [1.67, 1.27, 3.7], "O32": [7.6, 3.96, 4.65], "O33": [9.68, 2.14, 3.57], "O34": [9.09, 7.87, 1.73], "O35": [2.23, 4.7, 11.14], "O36": [9.08, 6.11, 3.54], "O37": [8.79, 5.57, 6.03], "O38": [9.51, 9.46, 8.94], "O39": [1.17, 9.17, 7.6], "O40": [0.3, 9.16, 2.86], "O41": [4.83, 3.27, 4.34], "O42": [8.1, 3.45, 1.87], "O43": [4.47, 4.78, 6.66], "O44": [0.3, 9.07, 0.34], "O45": [8.47, 1.62, 6.17], "O46": [6.2, 7.94, 11.08], "O47": [2.41, 3.32, 5.16], "O48": [3.74, 4.14, 9.2], "O49": [6.92, 1.63, 3.42], "O50": [5.19, 10.28, 10.47], "O51": [0.47, 2.68, 10.43], "O52": [5.61, 3.86, 1.54], "O53": [7.49, 5.64, 0.33], "O54": [6.21, 4.44, 9.73], "O55": [10.56, 7.53, 4.98], "O56": [2.18, 8.62, 5.2], "O57": [6.32, 6.72, 5.97], "O58": [9.71, 1.13, 1.04], "O59": [5.24, 8.75, 7.02], "O60": [1.5, 4.92, 8.7], "O61": [6.12, 5.5, 3.34], "O62": [4.41, 6.05, 11.19], "O63": [0.78, 4.79, 3.56], "O64": [0.85, 3.05, 1.94], "O65": [8.29, 8.88, 6.92], "O66": [8.31, 1.38, 9.09], "O67": [10.45, 3.67, 5.52], "O68": [1.2, 5.61, 6.14], "O69": [10.38, 1.09, 7.86], "O70": [7.39, 6.85, 8.74], "O71": [2.15, 0.57, 5.9], "O72": [7.06, 3.81, 7.34], "Ti73": [9.82, 2.92, 1.1], "Ti74": [3.1, 5.91, 9.79], "Ti75": [6.64, 3.42, 3.13], "Ti76": [5.33, 3.8, 8.12], "Ti77": [3.32, 10.65, 10.24], "Ti78": [4.73, 5.55, 1.94], "Ti79": [8.93, 7.76, 8.34], "Ti80": [7.44, 5.97, 4.61], "Ti81": [0.98, 4.05, 7.27], "Ti82": [3.41, 1.68, 4.71], "Ti83": [3.72, 8.1, 3.95], "Ti84": [9.38, 8.11, 3.58], "Ti85": [5.81, 10.7, 3.7], "Ti86": [1.64, 8.59, 1.57], "Ti87": [0.62, 2.85, 3.87], "Ti88": [0.65, 8.61, 9.5], "Ti89": [4.6, 6.89, 6.95], "Ti90": [1.29, 10.05, 4.34], "Ti91": [9.83, 2.5, 9.2], "Ti92": [6.24, 6.41, 10.04], "Ti93": [1.54, 0.41, 7.6], "Ti94": [1.39, 4.95, 1.73], "Ti95": [1.28, 7.54, 6.52], "Ti96": [9.12, 6.42, 0.58], "Ti97": [3.77, 4.58, 4.9], "Ti98": [5.05, 0.29, 7.38], "Ti99": [10.35, 5.62, 4.93], "Ti100": [9.4, 9.91, 1.3], "Ti101": [8.68, 0.77, 4.37], "Ti102": [2.23, 3.2, 9.84], "Ti103": [8.46, 3.6, 6.33], "Ti104": [6.75, 8.65, 5.86], "Ti105": [7.0, 3.58, 0.18], "Ti106": [6.84, 0.49, 10.09], "Ti107": [8.76, 10.77, 7.73], "La108": [5.06, 8.83, 0.93]}}, "gap_in_hse06_ev": 4.27, "gap_in_r2scan_ev": 3.01, "levels": [{"charges": "0/−1", "above_valence_edge_in_hse06_ev": 1.13, "below_conduction_edge_in_hse06_ev": 3.14, "above_valence_edge_in_r2scan_ev": 0.44, "notes_on_hse06": ["Here the spin changes on the atoms beside the La, and hardly on the La itself."]}], "vertical_levels": [{"from_charge": "0", "to_charge": "−1", "above_valence_edge_in_hse06_ev": 2.88, "below_conduction_edge_in_hse06_ev": 1.39}], "states_in_hse06": [{"charge": "0", "unpaired_electrons": 1, "carriers": "on or beside the defect", "lowest_of_the_charges_tried_at_fermi_levels": "below 1.13 eV", "formation_energy_in_r2scan_ev": 1.41, "bonds_of_the_added_La": "O at 2.33, O at 2.36, O at 2.39, O at 2.42, O at 2.50, O at 2.53, O at 2.64 Å", "atoms_with_most_spin": [{"atom": "O5", "spin": 0.77, "from_the_added_atom_angstrom": 2.3, "bonds": "Ti at 1.85, La at 2.33 Å"}, {"atom": "O27", "spin": 0.21, "from_the_added_atom_angstrom": 3.8, "bonds": "Ti at 1.80, Ti at 1.99, Ti at 2.20 Å"}], "other_minima": [{"uncorrected_energy_over_this_in_hse06_ev": 0.39, "unpaired_electrons": 1}, {"uncorrected_energy_over_this_in_hse06_ev": 0.54, "unpaired_electrons": 1}], "unpaired_electrons_tried_in_either_method": [1], "starts": {"HSE06": 5, "r²SCAN": 11}, "largest_force_ev_per_angstrom": 0.028, "relaxed_positions_of_atoms_that_moved_over_0.15_angstrom": {"O3": [4.86, 6.44, 8.64], "O5": [6.09, 9.79, 2.65], "O9": [7.21, 10.33, 5.31], "O12": [2.79, 6.96, 7.45], "O16": [4.39, 7.36, 2.49], "O19": [7.74, 10.1, 11.42], "O20": [10.43, 7.37, 7.88], "O26": [4.11, 1.12, 3.39], "O31": [1.56, 1.18, 3.76], "O41": [5.03, 3.52, 4.26], "O46": [7.02, 7.99, 9.88], "O48": [3.68, 4.26, 9.12], "O50": [5.19, 10.4, 10.22], "O53": [7.62, 5.61, 0.22], "O61": [6.31, 5.6, 3.19], "O62": [5.11, 6.4, 11.34], "O65": [8.18, 8.76, 7.11], "O70": [7.78, 6.13, 8.48], "O72": [6.96, 3.73, 7.2], "Ti74": [2.83, 6.08, 9.06], "Ti79": [8.69, 7.63, 8.6], "Ti81": [0.87, 3.94, 7.19], "Ti82": [3.17, 1.55, 4.84], "Ti85": [5.75, 10.91, 4.09], "Ti90": [1.23, 9.91, 4.39], "Ti92": [6.46, 6.3, 9.77], "Ti95": [1.07, 7.48, 6.58], "Ti102": [2.27, 3.35, 9.92], "La108": [5.52, 8.58, 0.74]}}, {"charge": "−1", "unpaired_electrons": 0, "lowest_of_the_charges_tried_at_fermi_levels": "above 1.13 eV", "formation_energy_in_r2scan_ev": 1.85, "correction_included_in_hse06_ev": -0.15, "bonds_of_the_added_La": "O at 2.21, O at 2.38, O at 2.43, O at 2.43, O at 2.52, O at 2.55, O at 2.69 Å", "unpaired_electrons_tried_in_either_method": [0], "starts": {"HSE06": 2, "r²SCAN": 10}, "largest_force_ev_per_angstrom": 0.01, "relaxed_positions_of_atoms_that_moved_over_0.15_angstrom": {"O3": [4.86, 6.43, 8.66], "O5": [5.98, 10.08, 2.32], "O7": [6.87, 10.61, 8.17], "O12": [2.8, 6.95, 7.45], "O13": [4.7, 0.91, 5.87], "O16": [4.43, 7.37, 2.5], "O19": [7.82, 10.1, 11.31], "O20": [10.42, 7.35, 7.85], "O26": [4.08, 1.13, 3.41], "O31": [1.55, 1.18, 3.78], "O41": [5.04, 3.55, 4.26], "O46": [7.03, 8.0, 9.86], "O50": [5.2, 10.4, 10.17], "O53": [7.63, 5.62, 0.22], "O61": [6.33, 5.62, 3.19], "O62": [5.12, 6.38, 11.35], "O65": [8.17, 8.77, 7.08], "O70": [7.78, 6.13, 8.46], "O71": [2.07, 0.42, 5.92], "O72": [6.98, 3.72, 7.2], "Ti74": [2.83, 6.07, 9.06], "Ti79": [8.68, 7.64, 8.56], "Ti81": [0.9, 3.91, 7.15], "Ti82": [3.21, 1.54, 4.88], "Ti85": [5.75, 10.78, 3.84], "Ti90": [1.22, 9.92, 4.39], "Ti92": [6.47, 6.31, 9.78], "Ti94": [1.55, 4.98, 1.74], "Ti95": [1.08, 7.48, 6.57], "Ti98": [5.01, 0.33, 7.52], "Ti102": [2.28, 3.34, 9.92], "La108": [5.55, 8.61, 0.74]}}]}